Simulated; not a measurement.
{"formula": "CrV2O6", "space_group": "P4_2/mnm", "property": "magnetic moments under pressure", "method": {"name": "r²SCAN+U (U = 1 eV on Cr and 1 eV on V), from cells of slightly less and more volume with the shape and atoms relaxed, at 0 K", "program": "dft", "known_error": "In our tests of r²SCAN on three strongly magnetic metals, the net moment's fall with pressure was within 12% of the measured one in two of them, but three times too small in YFe₂, and in 29 crystals whose d ln m/d ln V was 1 or more, another meta-GGA found no magnetic order in half, and typically differed by a factor of two in the rest."}, "notes": ["The remaining notes are on the crystal's structure and ground state.", "r²SCAN+U can choose the wrong magnetic order, or give one to a crystal that really has none."], "caution": "Some of these results are doubtful; see the notes after them.", "values": {"log_moment_slope_with_log_volume": 0.61, "hydrostatic_bulk_modulus_GPa": 231}, "structure": {"cell": {"a": 4.527, "c": 8.586}, "sites": [["Cr", "2a", 0, 0, 0], ["V", "4e", 0, 0, 0.3307], ["O", "4f", 0.308, 0.308, 0], ["O", "8j", 0.3015, 0.3015, 0.3263]], "relaxed_in": "r²SCAN+U (U = 1 eV on Cr and 1 eV on V)", "starting_structure": "a guess, made by putting other elements into another crystal's structure, and relaxing or resizing it with learned potentials"}, "ground_state": {"method": "r²SCAN+U", "program": "dft", "energy_above_hull_meV_per_atom": 43, "magnetic_order": "ferromagnetic"}, "notes_on_the_results": {"notes": ["With 2% less and more volume (steps of 0.02 in ln V), and the shape and atoms relaxed, in the same magnetic order, the pressure changes by +4.87 and −4.37 GPa, which is a bulk modulus of 231 GPa. Each 1% of volume changes a by 0.39% and c by 0.22%.", "The integral of the spin density's size, which is 0.56 μB per atom, changes by −1.20% when squeezed and by +1.26% when stretched, so d ln m/d ln V is 0.61. The net moment doesn't change.", "Its elastic constants give a hydrostatic bulk modulus of 214 GPa instead, so the modulus and any slopes are rough.", "The remaining notes are on the crystal's structure and ground state.", "Another structure of this formula, one built by analogy with a form of CrTa₂O₆, in space group Pc, lies 13 meV per atom below the crystal.", "The crystal comes out as a metal with its U, which suits insulators: a U favours moments, and an order of charges or orbitals that would open a gap can be missed."]}, "run_times": {"this_property": ["r²SCAN+U relaxation in a fixed cell, 5 runs (18 atoms, 486 k-points, spin-polarised): from 17 s (2 steps) to 28 s (4 steps) on 16 vCPUs (AMD EPYC), summing to 1.8 min."]}}